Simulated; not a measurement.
{"formula": "TiFe", "space_group": "Pm-3m", "property": "relaxed structure and ground state", "method": {"name": "r²SCAN+D3", "program": "dft", "in_general": "The crystal is relaxed with density functional theory in a plane-wave PAW code, using r²SCAN+D3, with spin. That is r²SCAN, a meta-GGA functional, with the D3(BJ) correction for dispersion forces. DFT starts from a learned potential's guess (PET-MAD or PET-OMat) where that lies near the starting structure, and from the starting structure too where the guess goes far. A few collinear magnetic orders are tried wherever a moment survives, and the relaxation keeps the starting symmetry unless such an order lowers it. All this is at 0 K, for perfectly ordered crystals, without zero-point energy, spin–orbit coupling or a Hubbard U. D3 adds an attraction between pairs of atoms, whose strength goes by their elements and their numbers of neighbours. It is used with Becke–Johnson damping and without its three-body term. D4 has one, but its pair terms differ too, since they depend on charges and have other fitted numbers. In the binding between layers, chains or molecules, that difference outweighed the triples in about half of 38 crystals that we compared. For some elements the pairs' strength can change abruptly with the number of neighbours, which put steps of up to 75 meV per atom in the energies of their measured crystals as we scaled the cells. Such steps turned up with Cr, Mn, Fe, Co, Ni, Ge, Mo, Tc, Ru, Pd, In, Sn, W, Re, Tl and Pb, though seldom with some of them.", "caveats": ["r²SCAN puts the magnetic metals Cr, Fe and Co too low in energy beside many of their compounds, so one that has been made can seem unstable, most of all where that element is among its competing phases. In our tests, the formation energies of CoSb, Co₂P, Zr₂Co, HfCo₂, FeGe, FeSi and Cr₃Si lay about 0.1 to 0.2 eV per atom above measured ones, but those of Pt's alloys with Cr or Fe (CrPt₃, FePt, FePt₃ and Fe₃Pt) lay about as far below."]}, "notes": ["r²SCAN puts the magnetic metals Cr, Fe and Co too low in energy beside many of their compounds, so one that has been made can seem unstable, most of all where that element is among its competing phases. In our tests, the formation energies of CoSb, Co₂P, Zr₂Co, HfCo₂, FeGe, FeSi and Cr₃Si lay about 0.1 to 0.2 eV per atom above measured ones, but those of Pt's alloys with Cr or Fe (CrPt₃, FePt, FePt₃ and Fe₃Pt) lay about as far below.", "The dispersion term of r²SCAN+D3 can change abruptly with an atom's number of neighbours. As we scaled measured crystals' cells, this put steps of up to 43 meV per atom in the energies of some with Fe. We didn't check this crystal or its elements' references for such a step. One could make its cell and energy wrong."], "values": {"volume_Å3_per_atom": 12.48, "density_g_per_cm3": 6.9, "formation_energy_eV_per_atom": -0.256, "band_gap_eV": 0.0, "magnetic_order": "none"}, "structure": {"cell": {"a": 2.923}, "sites": [["Ti", "1a", 0, 0, 0], ["Fe", "1b", 0.5, 0.5, 0.5]], "relaxed_in": "r²SCAN+D3", "starting_structure": "a measured one from the Crystallography Open Database", "before_relaxation": {"space_group": "Pm-3m", "cell": {"a": 2.976}, "sites": [["Ti", "1a", 0, 0, 0], ["Fe", "1b", 0.5, 0.5, 0.5]]}}, "measured": ["Measured at an unlisted temperature: a = 2.976 Å (Ray et al., Metallurgical Transactions 3, 627, 1972; COD 1522778). The relaxed volume is 5.2% smaller."], "notes_on_the_results": {"notes": ["Relaxed TiFe: space group Pm-3m, 2 atoms in the primitive cell, 12.48 Å³ per atom, 6.90 g/cm³", "Neighbours: Ti has 8 Fe at 2.53 Å and 6 Ti at 2.92 Å. Fe has 8 Ti at 2.53 Å and 6 Fe at 2.92 Å.", "Formation energy: −0.256 eV per atom, from ω-Ti (space group P6/mmm; r²SCAN+D3 puts this form 22 meV per atom lower than hcp Ti) and ferromagnetic bcc Fe (space group Im-3m).", "Magnetism: no moments. No lower state came from starting with parallel or opposed spins.", "Band gap (r²SCAN+D3): none, so it is a metal. Its electrons could fill whole bands, but these overlap the next by at least 1.38 eV. The density of states at the Fermi level, averaged over about 0.1 eV, is 0.19 per eV per atom."]}, "run_times": {"this_calculation": ["r²SCAN+D3 single point, 13 runs: from 3 s (2 atoms, 2,000 k-points, light settings) to 35 s (4 atoms, 1,000 k-points, spin-polarised, light settings) on 4 vCPUs (Intel Xeon), summing to 3.3 min.", "r²SCAN+D3 relaxation, 4 runs: from 8 s (2 atoms, 3,456 k-points, 4 steps) to 3.4 min (4 atoms, 648 k-points, spin-polarised, 8 steps) on 4 vCPUs (Intel Xeon), summing to 5.0 min.", "r²SCAN+D3 single point with band energies (2 atoms, 2,048 k-points, bands at 288 k-points): 3 s on 4 vCPUs (Intel Xeon).", "s-dftd3, D3 dispersion energies at several volumes (2 atoms): 1 s on 4 vCPUs (AMD EPYC).", "Together these used 34 vCPU-minutes."]}}